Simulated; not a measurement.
{"formula": "Bi2In4S9", "space_group": "P-3c1", "property": "Bader charges", "method": {"name": "r²SCAN, with Bader's analysis of the density", "program": "our DFT code", "known_error": "In our tests on over 100 crystals, our DFT code's and VASP's mean charges of an element differed by 0.01 e in the median, and by about 0.3 e at most, in perchlorates, where our DFT code's match a calculation with all the electrons."}, "notes": ["A Bader charge is not an oxidation state: in a salt it's usually smaller, and in an alloy it also counts how the atoms share the space.", "Our own script averages the atoms' charges, and gives any maximum of the density on a bond between two like atoms of a non-metal or metalloid to those atoms.", "The values leave out spin–orbit coupling.", "The remaining notes are on the crystal's structure and ground state.", "Without spin–orbit coupling, the gap in r²SCAN of a compound of Pb, Bi or Po can be far wider than the real one, as it is in PbTe and Bi₂Te₃.", "With spin–orbit coupling a gap in r²SCAN is usually too narrow, so it needn't be nearer the real one than the gap without."], "caution": "The crystal's structure or ground state is in some doubt; see the notes after the results.", "structure": {"cell": {"a": 6.765, "c": 18.208}, "sites": [["Bi", "4c", 0, 0, 0.146], ["In", "4d", "1/3", "2/3", 0.0199], ["In", "4d", "1/3", "2/3", 0.3154], ["S", "6f", 0.32, 0, 0.25], ["S", "12g", 0.0343, 0.3829, 0.919]], "relaxed_in": "r²SCAN", "starting_structure": "a calculated one from the Alexandria database"}, "values": {"mean_charges_e": {"Bi": 1.41, "In": 1.45, "S": -0.96}, "mean_basin_volumes_Å3": {"Bi": 22.2, "In": 15.9, "S": 28.1}}, "ground_state": {"method": "r²SCAN", "program": "our DFT code", "energy_above_hull_meV_per_atom": 54, "magnetic_order": "none"}, "notes_on_the_results": {"notes": ["The remaining notes are on the crystal's structure and ground state.", "Another structure of this formula, a measured one (COD 2107395) in space group P2_1/m, lies 48 meV per atom below the crystal.", "The ground state's band edges weren't searched for again with spin–orbit coupling, so its gap with that may be too wide."]}, "run_times": {"this_property": ["Our DFT code, r²SCAN single point with Bader charges (30 atoms, 72 k-points): 27 s on 16 vCPUs (AMD EPYC)."]}}